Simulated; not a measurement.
{"formula": "La8CoNi2Rh", "space_group": "P2/m", "property": "magnetic ground state among collinear orders", "method": {"name": "r²SCAN", "program": "dft", "known_error": "On metals of V to Ni other than oxides and halides in our tests, it told rightly whether a magnet has a net moment or is an antiferromagnet in 82 of 96, made strong magnets' net moments 14% too large on average, and gave moments to 13 of 22 that have no magnetic order. Its competing phases and elements may have used any of our builds. Put on one zero, their energies agreed within 0.13 meV per atom in nine of ten, but about one magnetic run in fifty ended in another state."}, "notes": ["The moments are spins alone, and a site's is that within a sphere whose radius is about 0.4 of its atom's shortest bond.", "The polarisation is averaged over about 0.1 eV.", "r²SCAN puts the magnetic metals Cr, Fe and Co too low in energy beside many of their compounds, so one that has been made can seem unstable, most of all where that element is among its competing phases."], "caution": "Some of these results are doubtful; see the notes after them.", "structure": {"cell": {"a": 6.408, "b": 8.459, "c": 6.814, "beta": 91.82}, "sites": [["La", "2m", 0.3724, 0, 0.2624], ["La", "2n", 0.3846, 0.5, 0.2603], ["La", "4o", 0.1294, 0.2397, 0.7729], ["Co", "1a", 0, 0, 0], ["Ni", "2l", 0.5, 0.2508, 0.5], ["Rh", "1b", 0, 0.5, 0]], "relaxed_in": "r²SCAN", "starting_structure": "a calculated one from the Alexandria database"}, "values": {"magnetic_order": "ferromagnetic", "kind_of_order_is_decided_in_this_method": false, "net_moment_μB_per_formula_unit": 0.4, "magnetisation_T": 0.013, "site_moments_μB": {"Co": 0.1}, "spin_polarisation_at_fermi_level_percent": 12, "list_of_orders": [{"order": "parallel spins", "energy_meV_per_magnetic_atom": 0}, {"order": "no moments", "energy_meV_per_magnetic_atom": 5.0}]}, "ground_state": {"method": "r²SCAN", "program": "dft", "energy_above_hull_meV_per_atom": 70}, "notes_on_the_results": {"notes": ["By their coarse meshes of k-points, the list's energies can be several meV off.", "The magnetic order is undecided, since no order with opposed spins was tried. The values are for parallel spins. DFT often gives a metal weak moments that the real one lacks, so this one's may not be real.", "This is the lowest state found from two collinear starts. The list's distances and energies, per Co, are from rougher runs with fewer k-points, on the structure relaxed from parallel spins. With the full k-points, and relaxed only where that promised a gain, the best other state lies 4.8 meV per Co higher. Most of the moment lies outside the spheres of the atoms that count as magnetic, so these energies aren't couplings between those atoms' spins."]}}